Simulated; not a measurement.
{"formula": "S5I2O18", "space_group": "C2/c", "property": "effective masses", "method": {"name": "r²SCAN+rVV10 without spin–orbit coupling or phonons, as the bare bands' conductivity masses, averaged over each edge's carriers at 300 K", "program": "The DFT code and BoltzTraP2 26.3.1", "known_error": "We have no test on bands as narrow as its holes', whose masses depend strongly on the functional, and whose real carriers often hop as small polarons, while in our tests the electrons' masses of 12 semiconductors were 8% off HSE06's."}, "notes": ["The layers lie in the bc plane.", "A carrier's mass is the harmonic mean over directions.", "The distance to the next band is the least at one k-point, among the states within 0.1 eV of the edge.", "A density-of-states mass gives the effective density of states at 300 K, and can lie under the conductivity mass where a band isn't parabolic.", "Spin–orbit coupling on its heavy atoms can change the masses markedly.", "Coordinates of k are in the reciprocal axes of the conventional cell.", "The remaining notes are on the crystal's structure and ground state.", "The gap in r²SCAN+rVV10 is typically 20 to 30% too narrow, by our tests."], "values": {"electron_mass_mₑ": 2.2, "electron_masses_by_direction_mₑ": {"along c": 0.99, "along b": 5.1, "normal to the bc plane": 7.5}, "electron_mass_within_layers_mₑ": 1.7, "electron_density_of_states_mass_mₑ": 2.5, "effective_density_of_conduction_states_at_300_K_per_cm3": 9.8e+19, "conduction_bottom_at": "Γ", "distance_to_the_next_conduction_band_eV": 0.1, "hole_mass_mₑ": 12, "hole_masses_by_direction_mₑ": {"at 7° from the normal to the ab plane": 9.0, "along b": 11, "at 7° from a": 18}, "hole_mass_within_layers_mₑ": 10, "hole_density_of_states_mass_mₑ": 10, "effective_density_of_valence_states_at_300_K_per_cm3": 8.5e+20, "valence_top_at": "near k = (0.05, 0.01, 0.24)", "distance_to_the_next_valence_band_eV": 0.0}, "structure": {"cell": {"a": 28.927, "b": 5.513, "c": 9.056, "beta": 103.72}, "sites": [["S", "4e", 0, 0.183, 0.25], ["S", "8f", 0.0821, 0.1098, 0.7781], ["S", "8f", 0.2098, 0.456, 0.8271], ["I", "8f", 0.1434, 0.2993, 0.5095], ["O", "8f", 0.0303, 0.3059, 0.373], ["O", "8f", 0.0303, 0.0042, 0.6756], ["O", "8f", 0.0757, 0.1774, 0.9238], ["O", "8f", 0.0897, 0.3062, 0.6789], ["O", "8f", 0.1148, 0.0956, 0.2785], ["O", "8f", 0.1767, 0.4656, 0.1681], ["O", "8f", 0.1913, 0.2422, 0.88], ["O", "8f", 0.2006, 0.3147, 0.4232], ["O", "8f", 0.2418, 0.0232, 0.1789]], "relaxed_in": "r²SCAN+rVV10", "starting_structure": "a calculated one from the Materials Project"}, "ground_state": {"method": "r²SCAN+rVV10", "program": "dft", "energy_above_hull_meV_per_atom": 0, "magnetic_order": "none"}, "run_times": {"this_property": ["r²SCAN+rVV10 single point with band energies, 6 runs (50 atoms, 15 k-points): from 9 s (bands at 1 k-point) to 1.8 min (bands at 320 k-points) on 16 vCPUs (AMD EPYC), summing to 6.7 min.", "BoltzTraP2, band interpolation and Boltzmann transport (50 atoms, 11 bands, 287 irreducible k-points): 6 s on 4 vCPUs (AMD EPYC).", "Together these used 1.8 vCPU-hours."]}}